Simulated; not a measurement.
{"formula": "C7H4INO4", "space_group": "P2_1/c", "property": "Bader charges", "method": {"name": "r²SCAN+rVV10, with Bader's analysis of the density", "program": "our DFT code", "known_error": "In our tests on over 100 crystals, our DFT code's and VASP's mean charges of an element differed by 0.01 e in the median, and by about 0.3 e at most, in perchlorates, where our DFT code's match a calculation with all the electrons."}, "notes": ["Sites are numbered by element in the order of the structure's list, and are given only where an element's atoms differ by 0.05 e or more.", "A Bader charge is not an oxidation state: in a salt it's usually smaller, and in an alloy it also counts how the atoms share the space.", "Our own script averages the atoms' charges, and gives any maximum of the density on a bond between two like atoms of a non-metal or metalloid to those atoms.", "The values leave out spin–orbit coupling.", "The remaining notes are on the crystal's structure and ground state.", "In a crystal of molecules, the gap in r²SCAN+rVV10 was typically 35 to 45% narrower than by G₀W₀ in our tests."], "structure": {"cell": {"a": 8.176, "b": 15.211, "c": 7.179, "beta": 116.82}, "sites": [["C", "4e", 0.0121, 0.2099, 0.3652], ["C", "4e", 0.0299, 0.6305, 0.6458], ["C", "4e", 0.0807, 0.2033, 0.8752], ["C", "4e", 0.1696, 0.6986, 0.1671], ["C", "4e", 0.2075, 0.6446, 0.6777], ["C", "4e", 0.2638, 0.1904, 0.8961], ["C", "4e", 0.278, 0.7291, 0.6876], ["H", "4e", 0.0216, 0.0646, 0.859], ["H", "4e", 0.2358, 0.1616, 0.3996], ["H", "4e", 0.3106, 0.1219, 0.9048], ["H", "4e", 0.4171, 0.7365, 0.7097], ["O", "4e", 0.1153, 0.1403, 0.3855], ["O", "4e", 0.2641, 0.0037, 0.189], ["O", "4e", 0.3641, 0.2482, 0.4016], ["O", "4e", 0.4926, 0.5861, 0.7709], ["N", "4e", 0.3288, 0.5705, 0.7138], ["I", "4e", 0.2822, 0.5732, 0.1914]], "relaxed_in": "r²SCAN+rVV10", "starting_structure": "a measured one from the Crystallography Open Database"}, "values": {"mean_charges_e": {"C": 0.25, "H": 0.27, "O": -0.84, "N": 0.34, "I": 0.24}, "charges_of_unlike_sites_e": {"C1": 0.67, "C2": 0.02, "C3": -0.01, "C4": -0.22, "C5": 0.27, "C6": 0.97, "C7": 0.04, "H1": 0.15, "H2": 0.65, "H3": 0.1, "H4": 0.17, "O1": -1.19, "O2": -0.49, "O3": -1.18, "O4": -0.51}, "mean_basin_volumes_Å3": {"C": 9.3, "H": 4.5, "O": 16.6, "N": 7.0, "I": 42.5}}, "ground_state": {"method": "r²SCAN+rVV10", "program": "our DFT code", "energy_above_hull_meV_per_atom": 450, "magnetic_order": "none"}, "run_times": {"this_property": ["Our DFT code, r²SCAN+rVV10 single point with Bader charges (68 atoms, 48 k-points): 46 s on 16 vCPUs (Intel Xeon)."]}}